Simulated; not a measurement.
{"formula": "NH4CsBr2", "space_group": "I4_1/amd", "property": "relaxed structure and formation energy", "method": {"name": "r²SCAN", "program": "dft", "known_error": "On compounds other than oxides and halides in our tests, it missed measured formation enthalpies by 0.06 eV per atom and volumes by 1.6% on average. Its competing phases and elements may have used any of our builds. Put on one zero, their energies agreed within 0.13 meV per atom in nine of ten, but about one magnetic run in fifty ended in another state."}, "notes": ["A learned potential took the relaxation's first steps, and DFT finished it. No distortion of lower symmetry was looked for, except any that an order of spins or orbitals brings, so the crystal may be unstable against one.", "The hull is built from a list of measured and predicted phases of these elements, in the same method. Most of those were relaxed by a learned potential and then loosely by DFT, which in a few left the potential's cell as it was.", "The formation energy leaves out zero-point energy, which matters with so much hydrogen, and in our tests those of compounds rich in N–H bonds lay 0.06 to 0.19 eV per atom below their measured enthalpies.", "The formation energy is relative to bcc Cs, N₂ molecules, H₂ molecules and solid Br₂.", "Our list of phases has no other structure of this formula, so none was compared.", "The gap in r²SCAN is typically 20 to 30% too narrow, by our tests."], "values": {"formation_energy_eV_per_atom": -0.91, "energy_above_hull_meV_per_atom": 30, "cohesive_energy_eV_per_atom": 3.09, "band_gap_eV": 4.56, "gap_is_direct": true, "least_direct_gap_eV": 4.56, "density_g_per_cm3": 2.9, "volume_Å3_per_atom": 22.24, "magnetic_order": "none", "dimensions_of_bonding": 3, "is_polar": false, "nearest_neighbours_Å": {"N–H": 1.02, "H–Br": 2.72, "Cs–Br": 3.54}, "neighbours": {"Cs": "6 Br (4 at 3.54 and 2 at 3.77 Å) [CsBr₆ octahedron, angles 87 to 93°]", "N": "4 H at 1.02 Å", "H": "1 N at 1.02 Å, facing 1 Br at 2.72 Å (N–H···Br 137°)", "Br": "2 H at 2.72 Å (bonded to other atoms) and 3 Cs (2 at 3.54 and 1 at 3.77 Å)"}, "lowest_mixture_of_other_formulas": [{"formula": "NH4Br", "space_group": "P4/nmm", "share_of_atoms": 0.75, "formation_energy_eV_per_atom": -0.578, "structure_is_from": "the Materials Project"}, {"formula": "CsBr", "space_group": "Pm-3m", "share_of_atoms": 0.25, "formation_energy_eV_per_atom": -2.027, "structure_is_from": "the Materials Project"}], "energy_above_that_mixture_meV_per_atom": 30}, "structure": {"origin_choice": 2, "cell": {"a": 7.062, "c": 14.272}, "sites": [["Cs", "4a", 0, 0.75, 0.125], ["N", "4b", 0, 0.25, 0.375], ["H", "16h", 0, 0.1311, 0.4161], ["Br", "8e", 0, 0.25, 0.1391]], "relaxed_in": "r²SCAN", "before_relaxation": {"source": "a calculated one from the Alexandria database", "space_group": "I4_1/amd", "origin_choice": 2, "cell": {"a": 7.077, "c": 14.527}, "sites": [["Cs", "4a", 0, 0.75, 0.125], ["N", "4b", 0, 0.25, 0.375], ["H", "16h", 0, 0.1299, 0.4155], ["Br", "8e", 0, 0.25, 0.1393]]}}, "notes_on_the_results": {"notes": ["No moments survive from a start with parallel spins.", "The band gap is direct, at Γ."]}, "run_times": {"relaxation_and_ground_state": ["The learned potential PET-MAD, first guess at the structure, which DFT may not use (16 atoms): 9 s on 4 vCPUs (AMD EPYC).", "r²SCAN single point (16 atoms, 32 k-points, spin-polarised): 15 s on 4 vCPUs (Intel Xeon).", "r²SCAN relaxation (16 atoms, 32 k-points, 6 steps): 11 s on 4 vCPUs (Intel Xeon).", "r²SCAN relaxation (16 atoms, 147 k-points, 2 steps): 10 s on 16 vCPUs (Intel Xeon).", "r²SCAN single point with band energies (16 atoms, 32 k-points, bands at 40 k-points): 8 s on 16 vCPUs (Intel Xeon).", "r²SCAN single point with band energies (16 atoms, 32 k-points, bands at 4 k-points): 8 s on 4 vCPUs (Intel Xeon).", "Together these used 7.7 vCPU-minutes."]}}